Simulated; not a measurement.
{"film": "amorphous InGaZnO₄ (cooled at 270 K/ps)", "defect": "an oxygen vacancy", "method": "Plane-wave PAW DFT in VASP 6.6.1, with the potentials In_d, Ga_d_GW, Zn, O and H, at 450 eV, in a periodic amorphous cell of about 72 metal atoms, made self-consistent at the one k-point (¼, ¼, ¼). Each run begins with a rough one in PBEsol, which in a charged cell gives a BRMIX warning, as it starts from neutral atoms. Every run is a single point at a structure that r²SCAN relaxed in our DFT code, in a cell that a learned potential had quenched. A defect's structure is a minimum from a search about one site. It needn't be the lowest there, nor its charge the stable one. The cell has one defect for about 100 O, and a uniform background cancels any charge. Its O are matched to the perfect film's by the least movement, which also names any vacant site, and a distance from the defect is from the nearest of that site and its H. r²SCAN and LAK are meta-GGAs, and HSE06 is a screened hybrid. A quadrupole coupling, as NMR sees it, is C_Q = eQV_zz/h, where V_zz is the largest principal value in size of the electric field gradient at the nucleus, with the atoms at rest and no spin. η is that tensor's asymmetry, from 0 to 1, and near 1 the sign of C_Q means little. Q is 2.85783 for ²H, −25.58 for ¹⁷O, 772 for ¹¹⁵In, 107 for ⁷¹Ga and 122 for ⁶⁷Zn, in mb (Pyykkö, Mol. Phys. 116, 1328, 2018), the last good to 8%. The cores are frozen, so their polarisation is left out. The atoms described are any H, any hydroxyl's O, the nearest metal to any H on metal and, where electrons are trapped, the nearby metal or pair of metals whose spheres gain most s electrons in r²SCAN. Beside an H, those must also match the metals that hold the electrons in our DFT code. If that leaves no O or no metal, the most changed one is added, which is that within 4 Å whose 1s level the defect moves most, up or down. In, Ga and Zn count as bonded to O within 2.65, 2.35 and 2.5 Å, and to H within 2.45, 2.2 and 2.25, and H to O within 1.3.", "film's_making": "The film is modelled by 8 cubic, periodic and stoichiometric cells of 168 atoms, with no surface and no hydrogen of their own. A learned potential cooled each from a melt, at 270 K/ps from 1,900 to 700 K, at no pressure. r²SCAN relaxed the cells to zero pressure, though a cube keeps a shear stress of about 1 GPa, and aged them: it put a vacancy (neutral, and +2) or a proton at each O, or a hydride beside each metal atom, relaxed, undid that and relaxed again, and kept any form that was over 0.04 eV lower with no O–O or metal–metal bond. A wider search can still find lower ones. A sputtered or ALD film isn't made so, and its structure may differ.", "known_errors": "Against PySCF's r²SCAN with all electrons in 11 small molecules, the gradients at In, Ga and Zn were on average 10 to 12% too small with the usual potentials, and 2 to 4% with semicore ones, which free the next s and p shells. With either they were about 4% too small at O, and 3% too large at H. In four cells of amorphous InGaZnO₄, semicore potentials raised In's by 10%, Ga's by 9% and Zn's by 4%. No value here is corrected for that. In five defects' cells with the usual potentials, a cutoff of 600 eV or four k-points moved an element's in r²SCAN by under 1% on average. No larger cell was tried, and no second code has repeated a film.", "lab_check": "Against seven measured couplings of Zn, Ga and O in crystalline oxides and hydroxides, r²SCAN's median miss was 20%, which misses our bar of 15%, LAK's 20% and HSE06's 18%. r²SCAN's were 20 to 26% too small at three Ga, 43% at the one Zn, and up to 17% too large at three O. With semicore potentials, which we tried afterwards, its median miss was 18%. We found none at In or H, or in a film.", "series": "Quadrupole couplings: oxygen vacancies in amorphous InGaZnO₄ (cooled at 270 K/ps)", "cell": {"name": "cell 8, site 81", "atoms_with_no_defect": "In24 Ga24 Zn24 O96", "side_Å": 12.96, "film's_density_g/cm³": 5.75}, "charge": "0", "metals_about_the_vacant_site_in_the_perfect_film": "In3Ga", "atoms_within_4_Å_of_the_defect_or_described_below,_by_their_numbers_in_this_cell,_xyz_in_Å": "the vacant site: 0.00 0.00 0.00; In 13: 0.82 -0.75 0.99; In 1: -0.73 1.43 1.28; O 117: 0.24 -2.36 -0.23; In 11: -1.42 -1.45 -1.27; O 93: 0.36 -0.65 -2.61; O 132: 2.30 1.39 -0.62; Ga 33: 1.55 0.71 -2.19; O 105: 0.28 2.13 -2.23; O 127: -2.40 0.15 -2.09; O 81: 0.51 -0.96 3.04; O 112: 2.93 -0.83 1.35; O 91: -2.61 -2.05 0.34; O 158: 2.72 -1.65 -1.45; O 148: -2.44 0.56 2.46; O 103: 0.51 3.31 1.08; In 5: 1.26 3.33 -0.83; Ga 27: 1.47 -3.02 -1.46; O 87: -2.12 2.98 1.12", "nuclei": [{"nucleus": "¹⁷O of atom 81", "is": "the most changed O within 4 Å", "neighbours_(and_how_many_O_each_metal_has)": "In at 2.09 Å (3 O), In at 2.20 Å (5 O), In at 2.30 Å (6 O)", "from_the_defect_Å": 3.23, "in_the_perfect_film": "In at 2.03 Å (5 O), In at 2.15 Å (5 O), In at 2.28 Å (6 O)", "moved_from_there_Å": 0.7, "in_the_perfect_film_in_r²SCAN": {"C_Q_MHz": -3.44, "η": 0.75}, "C_Q_MHz": {"r²SCAN": 4.59, "LAK": 4.18, "HSE06": 4.95}, "η": {"r²SCAN": 0.82, "LAK": 0.86, "HSE06": 0.83}}, {"nucleus": "¹¹⁵In of atom 1", "is": "a metal with a share of the trapped electrons", "neighbours": "O at 2.09, 2.22, 2.25 and 2.26 Å; nearest metal In at 2.68 Å", "from_the_defect_Å": 2.05, "in_the_perfect_film": "O at 2.11, 2.13, 2.21, 2.21, 2.28 and 2.28 Å; nearest metal Ga at 2.87 Å", "moved_from_there_Å": 0.29, "s_electrons_gained_in_r²SCAN": 0.17, "in_the_perfect_film_in_r²SCAN": {"C_Q_MHz": -180, "η": 0.76}, "C_Q_MHz": {"r²SCAN": -395, "LAK": -406, "HSE06": -421}, "η": {"r²SCAN": 0.42, "LAK": 0.39, "HSE06": 0.42}}, {"nucleus": "¹¹⁵In of atom 13", "is": "a metal with a share of the trapped electrons", "neighbours": "O at 2.09, 2.10 and 2.15 Å; nearest metal In at 2.68 Å", "from_the_defect_Å": 1.49, "in_the_perfect_film": "O at 2.03, 2.05, 2.20, 2.20 and 2.24 Å; nearest metal In at 3.08 Å", "moved_from_there_Å": 0.87, "s_electrons_gained_in_r²SCAN": 0.1, "in_the_perfect_film_in_r²SCAN": {"C_Q_MHz": -305, "η": 0.81}, "C_Q_MHz": {"r²SCAN": 247, "LAK": 250, "HSE06": 260}, "η": {"r²SCAN": 0.12, "LAK": 0.23, "HSE06": 0.15}}], "other_atoms_within_4_Å": {"columns": "the atom (and its neighbours), its distance from the defect in Å, C_Q in MHz in the perfect film in r²SCAN, the same here in r²SCAN, LAK and HSE06, and η here in r²SCAN", "rows": ["O 117 (In2Ga) 2.39 4.12 3.89 3.64 4.06 0.68", "In 11 (5 O, was 6 O) 2.39 -135 -205 -203 -218 0.61", "O 93 (InGa2) 2.72 5.50 6.37 6.11 6.50 0.47", "O 132 (InGaZn, was InGaZn2) 2.76 -4.34 3.10 2.95 3.22 0.93", "Ga 33 (4 O) 2.78 -23.8 25.6 25.6 26.4 0.72", "O 105 (InGa2) 3.10 5.62 5.28 4.87 5.51 0.56", "O 127 (InGaZn) 3.18 3.94 4.33 4.11 4.46 0.80", "O 112 (In2GaZn) 3.34 -3.17 3.32 3.17 3.40 0.84", "O 91 (In3) 3.34 4.27 4.40 3.96 4.73 0.36", "O 158 (Ga2Zn) 3.49 2.62 3.74 3.49 3.92 0.73", "O 148 (In4) 3.51 -1.67 -2.17 -2.12 -2.26 0.48", "O 103 (In2GaZn) 3.52 5.10 4.85 4.50 5.07 0.40", "In 5 (5 O) 3.66 194 176 173 188 0.53", "Ga 27 (4 O) 3.67 -12.1 -10.1 -10.1 -10.5 0.78", "O 87 (In2GaZn) 3.82 2.82 3.51 3.33 3.62 0.37"]}, "run_times": ["r²SCAN ground state, with core levels and field gradients, in VASP, 2 runs (167 to 168 atoms): 765 to 873 s each on 16 vCPUs (Intel Xeon).", "LAK ground state, with core levels and field gradients, in VASP (167 atoms): 829 s on 16 vCPUs (AMD EPYC).", "HSE06 ground state, with core levels and field gradients, in VASP (167 atoms): 4,100 s on 16 vCPUs (AMD EPYC)."]}